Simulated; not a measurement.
{"formula": "YNi7O12", "space_group": "Im-3", "property": "orbital make-up of the electronic states", "method": {"name": "r²SCAN+U (U = 2.4 eV on Ni), with Löwdin's projections of the states", "program": "our DFT code", "known_error": "In our tests on eleven compounds of Cr to Ni, VASP's U, which acts on other orbitals than our DFT code's, gave the d states 1 to 9 points more of the valence edge, in one made the lowest empty state another band's, and moved the d states' centre up by up to 0.4 eV and the anion's p down by up to 0.6 in the five where those were compared, while another choice of orbitals often changes a share by 10 to 60% of itself."}, "notes": ["Our DFT code projects the states on free atoms' orbitals, made orthogonal by Löwdin's method, and our own script averages over energy, so counts and shares are approximate.", "A shell's centre is the mean energy of the middle 80% of its filled states, over all its element's atoms, and its marks are the means around their 10% and 90% points. Its count includes its share of the bonds, so a formally empty shell has one too.", "What a shell has below the lowest energy that is counted, as in the 2s bands of N, O and F, is left out, so its count can be short.", "Energies are from the Fermi level, and states are counted down to −12 eV. A shell may have gaps between its marks, so its centre is a mean and needn't be a level. Weight in a distant band can pull a mark far out, and the centre too.", "The U lowers the filled states of the shell that it acts on and raises the empty ones, so these figures depend on its size.", "Densities of states are of both spins, and are converged to about 5%, except beside narrow peaks and in dips. Those at the Fermi level are averaged over about 0.1 eV, so beside a steep edge they take in its tail.", "The rest of the states lies in shells that aren't named, such as most elements' outer s, or in no orbital, as between the atoms. Most metals' empty p shells aren't projected on, so their neighbours' counts and shares take in part of that weight.", "The d shell of Y is wide enough to take in part of the neighbours' states, so its weight in the filled states and at the Fermi level can be too high.", "The remaining notes are on the crystal's structure and ground state.", "r²SCAN+U can choose the wrong magnetic order, or give one to a crystal that really has none."], "caution": "The crystal's structure or ground state is in some doubt; see the notes after the results.", "values": {"filled_shells": {"Y 4d": {"electrons_per_atom": 1.1, "centre_eV": -3.67, "lower_mark_eV": -6.6, "upper_mark_eV": -1.1}, "Ni 3d": {"electrons_per_atom": 8.0, "centre_eV": -3.98, "lower_mark_eV": -6.4, "upper_mark_eV": -1.7}, "O 2p": {"electrons_per_atom": 5.0, "centre_eV": -3.66, "lower_mark_eV": -6.6, "upper_mark_eV": -1.0}}, "states_at_the_fermi_level_per_eV_per_atom": 0.15, "mean_states_per_eV_per_atom_in_ranges_from_the_fermi_level": {"−1.5 to 0 eV": 0.6, "−0.3 to 0 eV": 0.15, "0 to 0.3 eV": 0.17, "0 to 1.5 eV": 0.25}, "shares_at_the_fermi_level_percent": {"O 2p": 61, "Ni 3d": 34, "the rest": 5}, "states_at_the_fermi_level_per_eV_per_atom_of_its_element": {"Y 4d": 0.014, "Ni 3d": 0.15, "O 2p": 0.16}}, "structure": {"cell": {"a": 7.189}, "sites": [["Y", "2a", 0, 0, 0], ["Ni", "6b", 0, 0.5, 0.5], ["Ni", "8c", 0.25, 0.25, 0.25], ["O", "24g", 0, 0.1744, 0.3071]], "relaxed_in": "r²SCAN+U (U = 2.4 eV on Ni)", "starting_structure": "a calculated one from the Open Quantum Materials Database"}, "ground_state": {"method": "r²SCAN+U", "program": "our DFT code", "energy_above_hull_meV_per_atom": 72, "magnetic_order": "ferromagnetic"}, "notes_on_the_results": {"notes": ["Within 1.5 eV of the Fermi level the density of states, per eV and atom and averaged over about 0.1 eV, is highest (1.20) at −1.25 eV. It stays above half of that from −2.08 to −0.73 eV, which reaches beyond those 1.5 eV. Within 1.5 eV of the Fermi level it is lowest (0.12) at +0.50 eV.", "The remaining notes are on the crystal's structure and ground state.", "The Ni ions lie on a symmetry axis and, by a rough count from the net moment, may have their d level partly filled, and no run started from a Jahn–Teller distortion that alternates from ion to ion. So r²SCAN+U could have missed a gap that needs such a distortion, or an order of the orbitals or charges.", "The electrons with a U may settle in several states, and this is the lowest that a search found in this cell.", "The crystal comes out as a metal with its U, which suits insulators: a U favours moments, and an order of charges or orbitals that would open a gap can be missed."]}, "run_times": {"this_property": ["Our DFT code, r²SCAN+U single point with density of states (20 atoms, 7×7×7 k-mesh, 13×13×13 k-mesh for the density of states, spin-polarised): 45 s on 16 vCPUs (AMD EPYC)."]}}